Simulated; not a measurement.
{"formula": "C20H16", "space_group": "P-1", "property": "refractive index and optical absorption", "method": {"name": "r²SCAN+rVV10 by independent particles, moved to HSE06's gap, without excitons, local fields, phonons or spin–orbit coupling", "program": "dft", "known_error": "In our tests on three crystals of molecules or rare-gas atoms the refractive index was 6 to 9% too high, partly because their relaxed cells are denser than the measured ones."}, "notes": ["Local fields, which are strong in a molecule or a molecular ion, would lower the index most along its bonds, and can halve the birefringence.", "The onsets rest on HSE06's gap, which is too narrow in such crystals, and leave out excitons, which lower a real edge and so take back much of that error, or reverse it. In our two tests, that gap lay 0.3 and 0.4 eV above the measured edge of absorption.", "Coordinates of k are in the reciprocal axes of the conventional cell.", "The remaining notes are on the crystal's structure and ground state.", "In a crystal of molecules, the gap in r²SCAN+rVV10 was typically 35 to 45% narrower than by G₀W₀ in our tests."], "structure": {"cell": {"a": 7.495, "b": 7.689, "c": 12.196, "alpha": 78.5, "beta": 72.27, "gamma": 74.22}, "sites": [["C", "2i", 0.0144, 0.1269, 0.1478], ["C", "2i", 0.0164, 0.7496, 0.5816], ["C", "2i", 0.0463, 0.2556, 0.5138], ["C", "2i", 0.0556, 0.124, 0.2366], ["C", "2i", 0.1008, 0.1242, 0.3413], ["C", "2i", 0.1905, 0.1172, 0.5467], ["C", "2i", 0.2018, 0.6272, 0.2014], ["C", "2i", 0.217, 0.654, 0.5878], ["C", "2i", 0.2148, 0.5156, 0.0192], ["C", "2i", 0.2469, 0.9855, 0.375], ["C", "2i", 0.2467, 0.6454, 0.0714], ["C", "2i", 0.2772, 0.9685, 0.4841], ["C", "2i", 0.2808, 0.2006, 0.831], ["C", "2i", 0.3004, 0.3311, 0.8635], ["C", "2i", 0.3192, 0.4826, 0.9058], ["C", "2i", 0.3528, 0.769, 0.9998], ["C", "2i", 0.3633, 0.7863, 0.5416], ["C", "2i", 0.3727, 0.4949, 0.2515], ["C", "2i", 0.4572, 0.7369, 0.8872], ["C", "2i", 0.4588, 0.5828, 0.8427], ["H", "2i", 0.0336, 0.641, 0.4295], ["H", "2i", 0.0202, 0.8636, 0.9321], ["H", "2i", 0.0734, 0.5719, 0.2402], ["H", "2i", 0.1238, 0.4244, 0.0705], ["H", "2i", 0.1709, 0.7609, 0.2295], ["H", "2i", 0.2218, 0.5955, 0.6765], ["H", "2i", 0.2208, 0.1151, 0.6284], ["H", "2i", 0.2678, 0.5424, 0.5347], ["H", "2i", 0.2611, 0.083, 0.8065], ["H", "2i", 0.3233, 0.8799, 0.3193], ["H", "2i", 0.3157, 0.385, 0.3115], ["H", "2i", 0.3705, 0.8796, 0.0358], ["H", "2i", 0.4073, 0.8057, 0.615], ["H", "2i", 0.4167, 0.5717, 0.3012], ["H", "2i", 0.443, 0.1784, 0.162], ["H", "2i", 0.4915, 0.7169, 0.4815]], "relaxed_in": "r²SCAN+rVV10", "starting_structure": "a measured one from the Crystallography Open Database"}, "values": {"refractive_index_at_long_wavelengths": 1.89, "electronic_permittivity": 3.57, "refractive_index_at_589_nm": 1.96, "refractive_index_at_589_nm_by_polarisation": {"at 27° from a": 1.8, "at 42° from b": 1.89, "at 27° from c": 2.18}, "birefringence_at_long_wavelengths": 0.326, "birefringence_at_589_nm": 0.385, "abbe_number": 16, "onset_of_direct_absorption_at_1_per_μm_eV": 3.77, "onset_above_band_gap_eV": 0.06, "onset_of_direct_absorption_at_10_per_μm_eV": 4.11, "direct_absorption_at_589_nm_per_μm": 0, "efficiency_of_an_ideal_solar_cell_0.5_μm_thick_by_direct_absorption_percent": 0.3}, "ground_state": {"method": "r²SCAN+rVV10", "program": "dft", "energy_above_hull_meV_per_atom": 277, "magnetic_order": "none"}, "notes_on_the_results": {"notes": ["Every transition is moved up by 0.69 eV, which makes the least direct gap 3.72 eV, as in HSE06. That is also its band gap, to within 0.02 eV.", "The transition across r²SCAN+rVV10's least direct gap, at the zone-boundary point k = (0.5, 0, 0.5), is forbidden or nearly so: its Kane energy 2|p|²/m is under 0.01 eV. The first transition at that point whose mean Kane energy is 1 eV or more lies 0.47 eV higher.", "Some polarisation reaches 1 per μm at 3.72 eV, and at 3.96 eV all of them do, a spread of 0.23 eV. The first polarisation lies at 31° from c and the last at 38° from a, 74° apart. In between, the strongest absorption falls back to 1.8 per μm, at 3.88 eV.", "Up to 11 eV, the mean ε₂, smoothed by 0.1 eV, has peaks of 4.0 at 4.3 eV, 7.1 at 4.9 eV and 3.7 at 7.9 eV.", "The remaining notes are on the crystal's structure and ground state.", "Its volume ends 5% smaller than in the measured structure from which it began. The calculation leaves out thermal and zero-point expansion."]}, "run_times": {"this_property": ["HSE06 single point with band energies (72 atoms, 12 k-points, bands at 7 k-points): 26 s on 32 vCPUs (Intel Xeon).", "r²SCAN+rVV10 single point with independent-particle optics (72 atoms, 32 k-points, 259 bands, k·p interpolation between the k-points): 49 s on 16 vCPUs (AMD EPYC).", "r²SCAN+rVV10 single point with independent-particle optics (72 atoms, 32 k-points, 1 k-point for the optics, 98 empty bands): 20 s on 16 vCPUs (AMD EPYC).", "Together these used 32 vCPU-minutes."]}}